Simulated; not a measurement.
{"formula": "CeIr2B2C", "space_group": "I4/mmm", "property": "magnetic moments under pressure", "method": {"name": "r²SCAN, from cells of slightly less and more volume with the shape and atoms relaxed, at 0 K", "program": "dft", "known_error": "In our tests of r²SCAN on three strongly magnetic metals, the net moment's fall with pressure was within 12% of the measured one in two of them, but three times too small in YFe₂, and in 29 crystals whose d ln m/d ln V was 1 or more, another meta-GGA found no magnetic order in half, and typically differed by a factor of two in the rest."}, "notes": ["The values leave out spin–orbit coupling.", "The remaining notes are on the crystal's structure and ground state.", "r²SCAN leaves the 4f electron of trivalent Ce at the Fermi level, which can make an insulator a metal. A partly filled 4f shell has several states in r²SCAN, and a calculation can end in one that is up to 0.1 eV per atom above the lowest."], "caution": "The crystal's structure or ground state is in some doubt; see the notes after the results.", "structure": {"cell": {"a": 3.843, "c": 10.332}, "sites": [["Ce", "2a", 0, 0, 0], ["Ir", "4d", 0, 0.5, 0.25], ["B", "4e", 0, 0, 0.3532], ["C", "2b", 0, 0, 0.5]], "relaxed_in": "r²SCAN", "starting_structure": "a measured one from the Crystallography Open Database"}, "values": {"log_moment_slope_with_log_volume": 4.9, "hydrostatic_bulk_modulus_GPa": 236}, "ground_state": {"method": "r²SCAN", "program": "dft", "energy_above_hull_meV_per_atom": 4, "magnetic_order": "antiferromagnetic"}, "notes_on_the_results": {"notes": ["With 2% less and more volume (steps of 0.02 in ln V), and the shape and atoms relaxed, in the same magnetic order, the pressure changes by +4.92 and −4.50 GPa, which is a bulk modulus of 236 GPa. Each 1% of volume changes a by 0.33% and c by 0.34%.", "The integral of the spin density's size, which is 0.10 μB per atom, changes by −9.97% when squeezed and by +9.63% when stretched, so d ln m/d ln V is 4.90.", "The remaining notes are on the crystal's structure and ground state.", "DFT often gives a metal weak moments that the real one lacks, so this one's may not be real."]}, "run_times": {"this_property": ["r²SCAN relaxation in a fixed cell, 8 runs (12 atoms, 640 k-points, spin-polarised): from 48 s (2 steps) to 2.2 min (3 steps) on 16 vCPUs (AMD EPYC), summing to 11 min."]}}